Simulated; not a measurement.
{"formula": "LaNi2GaSi", "space_group": "P4/nmm", "property": "electric field gradients and quadrupole couplings", "method": {"name": "r²SCAN", "program": "our DFT code", "known_error": "In our tests on 74 crystals, 83 quadrupole couplings of various elements lay typically 10% from the measured ones, and within 25% four times in five, though small ones can be far off."}, "notes": ["The gradients are for atoms at rest. Vzz is the tensor's principal value of largest size. A coupling is the size of eQVzz/h, for the isotope's tabulated quadrupole moment Q (Stone, IAEA, INDC(NDS)-0833, 2021). A site's number counts its element's sites in the structure's order."], "caution": "Some of these results are doubtful; see the notes after them.", "structure": {"origin_choice": 2, "cell": {"a": 4.135, "c": 9.748}, "sites": [["La", "2c", 0.25, 0.25, 0.2452], ["Ni", "2a", 0.75, 0.25, 0], ["Ni", "2c", 0.25, 0.25, 0.6414], ["Ga", "2b", 0.75, 0.25, 0.5], ["Si", "2c", 0.25, 0.25, 0.8828]], "relaxed_in": "r²SCAN", "starting_structure": "a guess, made by putting other elements into a known structure and scaling its cell"}, "values": {"sites": {"La": {"Vzz_1e21_V_per_m2": 7.07, "asymmetry": 0.0, "isotope": "139La", "quadrupole_coupling_size_MHz": 35.2, "highest_NQR_line_MHz": 7.54}, "Ni1": {"Vzz_1e21_V_per_m2": 0.74, "asymmetry": 0.0, "isotope": "61Ni", "quadrupole_coupling_size_MHz": 2.88, "highest_NQR_line_MHz": 1.44}, "Ni2": {"Vzz_1e21_V_per_m2": -1.01, "asymmetry": 0.0, "isotope": "61Ni", "quadrupole_coupling_size_MHz": 3.94, "highest_NQR_line_MHz": 1.97}, "Ga": {"Vzz_1e21_V_per_m2": -3.49, "asymmetry": 0.0, "Vzz_axis": "along c", "isotope": "69Ga", "quadrupole_coupling_size_MHz": 14.4, "highest_NQR_line_MHz": 7.21}, "Si": {"Vzz_1e21_V_per_m2": -0.08, "asymmetry": 0.0}}}, "ground_state": {"method": "r²SCAN", "program": "our DFT code", "energy_above_hull_meV_per_atom": 13, "magnetic_order": "none"}, "notes_on_the_results": {"notes": ["By Löwdin's projections, Ga's p orbital along the axis of Vzz holds 0.85 electrons, and the two across it 0.74 each on average. These counts move charge from anions to cations, so they compare only between sites with like neighbours, and to about 0.03 electron. In our tests an imbalance of under 0.2 electron followed the gradient poorly.", "The gradient at Ni1 and Ni2 is less sure than the known error says. In our repeats of gradients over 0.3 × 10²¹ V/m² that passed our other checks, our DFT code's and VASP's sizes differed by over a quarter at 17 of 48 sites of Ni and 12 of 44 of Ir, against 4% of all others.", "At La, Ni1, Ni2 and Si, a coarser mesh of k-points may change the gradient by up to a quarter, or by 0.04 × 10²¹ V/m² where it is small."]}, "run_times": {"this_property": ["Our DFT code, r²SCAN single point with electric field gradients (10 atoms, 2,352 k-points): 20 s on 16 vCPUs (AMD EPYC).", "Our DFT code, r²SCAN single point with electric field gradients (10 atoms, 1,152 k-points): 41 s on 4 vCPUs (AMD EPYC).", "Our DFT code, r²SCAN single point (10 atoms, 576 k-points): 35 s on 4 vCPUs (AMD EPYC).", "Together these used 10 vCPU-minutes."]}}